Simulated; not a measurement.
{"formula": "C14H10CdN6S2", "space_group": "P-1", "property": "electric field gradients and quadrupole couplings", "method": {"name": "r²SCAN+rVV10", "program": "dft", "known_error": "In our tests on 74 crystals, 83 quadrupole couplings of various elements lay typically 10% from the measured ones, and within 25% four times in five, though small ones can be far off."}, "notes": ["The gradients are for atoms at rest. Vzz is the tensor's principal value of largest size. A coupling is the size of eQVzz/h, for the isotope's tabulated quadrupole moment Q (Stone, IAEA, INDC(NDS)-0833, 2021). A site's number counts its element's sites in the structure's order.", "Our tests had no ²H, and no ¹⁴N in a molecule. Where water or a CH₃, NH₃ or NH₄ group turns, a measured coupling is an average, and can be far smaller.", "The remaining notes are on the crystal's structure and ground state.", "The gap in r²SCAN+rVV10 is typically 20 to 30% too narrow, by our tests."], "values": {"sites": {"Cd": {"Vzz_1e21_V_per_m2": 9.42, "asymmetry": 0.3}, "C1": {"Vzz_1e21_V_per_m2": 4.04, "asymmetry": 0.07}, "C2": {"Vzz_1e21_V_per_m2": 2.61, "asymmetry": 0.28}, "C3": {"Vzz_1e21_V_per_m2": 3.38, "asymmetry": 0.73}, "C4": {"Vzz_1e21_V_per_m2": 3.06, "asymmetry": 0.77}, "C5": {"Vzz_1e21_V_per_m2": 2.95, "asymmetry": 0.05}, "C6": {"Vzz_1e21_V_per_m2": 3.48, "asymmetry": 0.12}, "C7": {"Vzz_1e21_V_per_m2": -3.18, "asymmetry": 0.05}, "N1": {"Vzz_1e21_V_per_m2": -7.19, "asymmetry": 0.24, "Vzz_axis": "at 59° to its shortest bond (to C)", "isotope": "14N", "quadrupole_coupling_size_MHz": 3.56, "highest_NQR_line_MHz": 2.88}, "N2": {"Vzz_1e21_V_per_m2": -3.55, "asymmetry": 0.19, "Vzz_axis": "towards a neighbouring C", "isotope": "14N", "quadrupole_coupling_size_MHz": 1.76, "highest_NQR_line_MHz": 1.4}, "N3": {"Vzz_1e21_V_per_m2": -10.4, "asymmetry": 0.05, "Vzz_axis": "at 42° to its shortest bond (to C)", "isotope": "14N", "quadrupole_coupling_size_MHz": 5.15, "highest_NQR_line_MHz": 3.93}, "H1": {"Vzz_1e21_V_per_m2": 2.79, "asymmetry": 0.05, "isotope": "2H", "quadrupole_coupling_size_MHz": 0.193, "highest_NQR_line_MHz": 0.147}, "H2": {"Vzz_1e21_V_per_m2": 2.78, "asymmetry": 0.06, "isotope": "2H", "quadrupole_coupling_size_MHz": 0.192, "highest_NQR_line_MHz": 0.147}, "H3": {"Vzz_1e21_V_per_m2": 2.62, "asymmetry": 0.05, "isotope": "2H", "quadrupole_coupling_size_MHz": 0.181, "highest_NQR_line_MHz": 0.138}, "H4": {"Vzz_1e21_V_per_m2": 2.82, "asymmetry": 0.08, "isotope": "2H", "quadrupole_coupling_size_MHz": 0.195, "highest_NQR_line_MHz": 0.15}, "H5": {"Vzz_1e21_V_per_m2": 2.86, "asymmetry": 0.07, "isotope": "2H", "quadrupole_coupling_size_MHz": 0.198, "highest_NQR_line_MHz": 0.151}, "S": {"Vzz_1e21_V_per_m2": 21.6, "asymmetry": 0.22, "isotope": "33S", "quadrupole_coupling_size_MHz": 36.2, "highest_NQR_line_MHz": 18.2}}}, "structure": {"cell": {"a": 6.027, "b": 7.908, "c": 8.69, "alpha": 109.84, "beta": 101.44, "gamma": 94.21}, "sites": [["Cd", "1a", 0, 0, 0], ["C", "2i", 0.0836, 0.2871, 0.6393], ["C", "2i", 0.0999, 0.6922, 0.4759], ["C", "2i", 0.1124, 0.7795, 0.6475], ["C", "2i", 0.2221, 0.1071, 0.4064], ["C", "2i", 0.2447, 0.1836, 0.5787], ["C", "2i", 0.2694, 0.5785, 0.4226], ["C", "2i", 0.4904, 0.7855, 0.0125], ["N", "2i", 0.0457, 0.1249, 0.2948], ["N", "2i", 0.3297, 0.1721, 0.0069], ["N", "2i", 0.4262, 0.5554, 0.5348], ["H", "2i", 0.1018, 0.3538, 0.7736], ["H", "2i", 0.2545, 0.7677, 0.7394], ["H", "2i", 0.2603, 0.5131, 0.2881], ["H", "2i", 0.3475, 0.0294, 0.3535], ["H", "2i", 0.3911, 0.1676, 0.6647], ["S", "2i", 0.24, 0.7229, 0.0389]], "relaxed_in": "r²SCAN+rVV10", "starting_structure": "a measured one from the Crystallography Open Database"}, "ground_state": {"method": "r²SCAN+rVV10", "program": "dft", "energy_above_hull_meV_per_atom": 279, "magnetic_order": "none"}, "notes_on_the_results": {"notes": ["By Löwdin's projections, N1's p orbital along the axis of Vzz holds 1.59 electrons, and the two across it 1.18 each on average; N2's p orbital along the axis of Vzz holds 1.47 electrons, and the two across it 1.24 each on average; N3's p orbital along the axis of Vzz holds 1.56 electrons, and the two across it 1.08 each on average. These counts move charge from anions to cations, so they compare only between sites with like neighbours, and to about 0.03 electron. In our tests such counts followed large changes of a gradient, but not always those of about 10%.", "The remaining notes are on the crystal's structure and ground state.", "Its volume ends 5% smaller than in the measured structure from which it began. The calculation leaves out thermal and zero-point expansion."]}, "run_times": {"this_property": ["r²SCAN+rVV10 single point with electric field gradients (33 atoms, 120 k-points): 20 s on 16 vCPUs (AMD EPYC).", "r²SCAN+rVV10 single point (33 atoms, 120 k-points): 23 s on 16 vCPUs (AMD EPYC).", "Together these used 11 vCPU-minutes."]}}